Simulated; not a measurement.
{"formula": "Li3BrCl2", "space_group": "Fdd2", "property": "Bader charges", "method": {"name": "r²SCAN, with Bader's analysis of the density", "program": "our DFT code", "known_error": "In our tests on over 100 crystals, our DFT code's and VASP's mean charges of an element differed by 0.01 e in the median, and by about 0.3 e at most, in perchlorates, where our DFT code's match a calculation with all the electrons."}, "notes": ["A Bader charge is not an oxidation state: in a salt it's usually smaller, and in an alloy it also counts how the atoms share the space.", "Our own script averages the atoms' charges, and gives any maximum of the density on a bond between two like atoms of a non-metal or metalloid to those atoms.", "The remaining notes are on the crystal's structure and ground state.", "The gap of a halide in r²SCAN is typically 25 to 35% too narrow, by our tests."], "values": {"mean_charges_e": {"Li": 0.9, "Br": -0.89, "Cl": -0.91}, "mean_basin_volumes_Å3": {"Li": 3.7, "Br": 43.9, "Cl": 38.1}}, "structure": {"cell": {"a": 7.914, "b": 23.735, "c": 11.179}, "sites": [["Li", "16b", -0.0006, 0.2445, 0], ["Li", "16b", 0.0109, 0.4197, 0.9932], ["Li", "16b", 0.0114, 0.0825, 0.9891], ["Br", "16b", 0.0009, 0.1688, 0.3694], ["Cl", "8a", 0, 0, 0.3689], ["Cl", "8a", 0, 0, 0.8685], ["Cl", "16b", -0.0002, 0.1654, 0.8691]], "relaxed_in": "r²SCAN", "starting_structure": "a calculated one from the Alexandria database"}, "ground_state": {"method": "r²SCAN", "program": "our DFT code", "energy_above_hull_meV_per_atom": 8, "magnetic_order": "none"}, "run_times": {"this_property": ["Our DFT code, r²SCAN single point with Bader charges (24 atoms, 96 k-points): 9 s on 16 vCPUs (AMD EPYC)."]}}